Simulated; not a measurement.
{"formula": "YCd4O(BO3)3", "space_group": "Cm", "property": "relaxed structure and ground state", "method": {"name": "PBE+D3", "program": "dft", "in_general": "The crystal is relaxed with density functional theory in a plane-wave PAW code, using PBE+D3, with spin. That is PBE, a GGA functional, with the D3(BJ) correction for dispersion forces. DFT starts from a learned potential's guess (PET-MAD or PET-OMat) where that lies near the starting structure, and from the starting structure too where the guess goes far. A few collinear magnetic orders are tried wherever a moment survives, and the relaxation keeps the starting symmetry unless such an order lowers it. All this is at 0 K, for perfectly ordered crystals, without zero-point energy, spin–orbit coupling or a Hubbard U."}, "values": {"volume_Å3_per_atom": 12.05, "density_g_per_cm3": 5.6, "formation_energy_eV_per_atom": -2.054, "band_gap_eV": 2.09, "least_direct_gap_eV": 2.2, "magnetic_order": "none"}, "structure": {"cell": {"a": 7.957, "b": 15.804, "c": 3.502, "beta": 99.96}, "sites": [["Y", "2a", 0.0009, 0, -0.0041], ["Cd", "4b", 0.1407, 0.3883, 0.3346], ["Cd", "4b", 0.2611, 0.1844, 0.6315], ["B", "2a", 0.3689, 0, 0.7054], ["B", "4b", 0.4513, 0.3039, 0.0862], ["O", "2a", 0.1945, 0, 0.5831], ["O", "2a", 0.8249, 0, 0.424], ["O", "4b", 0.087, 0.141, 0.0668], ["O", "4b", 0.2895, 0.3235, 0.8922], ["O", "4b", 0.4552, 0.0763, 0.7664], ["O", "4b", 0.4772, 0.2328, 0.315]], "relaxed_in": "PBE+D3", "starting_structure": "a measured one from the Crystallography Open Database", "before_relaxation": {"space_group": "Cm", "cell": {"a": 7.963, "b": 15.793, "c": 3.471, "beta": 100.09}, "sites": [["Y", "2a", 0, 0, 0], ["Cd", "4b", 0.1462, 0.388, 0.3361], ["Cd", "4b", 0.2625, 0.1785, 0.6401], ["B", "2a", 0.374, 0, 0.7052], ["B", "4b", 0.449, 0.302, 0.0752], ["O", "2a", 0.2026, 0, 0.5902], ["O", "2a", 0.8226, 0, 0.4242], ["O", "4b", 0.0844, 0.1422, 0.0782], ["O", "4b", 0.2881, 0.3209, 0.8862], ["O", "4b", 0.4615, 0.0763, 0.7642], ["O", "4b", 0.4723, 0.2302, 0.3012]]}}, "measured": ["Measured at an unlisted temperature: a = 7.963 Å, b = 15.793 Å, c = 3.471 Å and β = 100.09° (Zou et al., Journal of Materials Chemistry, 2012; COD 7208620). The relaxed volume is 0.9% larger. In the measured cell, the relaxed fractional coordinates put every atom within 0.10 Å of its measured place."], "notes_on_the_results": {"notes": ["Relaxed YCd₄O(BO₃)₃: space group Cm, 18 atoms in the primitive cell, 12.05 Å³ per atom, 5.60 g/cm³", "Neighbours: Y has 6 O at 2.22 to 2.35 Å [YO₆ octahedron, angles 77 to 104°]. Cd1 has 6 O at 2.28 to 2.36 Å [CdO₆ octahedron, angles 79 to 103°]. Cd2 has 7 O (5 at 2.30 to 2.38 and 2 at 2.68 to 2.80 Å) [1 more O at 2.96 Å]. B1 and B2 have 3 O at 1.38 to 1.40 Å. O1 has 1 B at 1.38 Å and 2 Y at 2.29 and 2.35 Å. O2 has 2 Y at 2.22 and 2.24 Å and 2 Cd at 2.28 Å. O3 has 1 B at 1.40 Å, 2 Cd at 2.31 and 2.33 Å and 1 Y at 2.33 Å. O4 and O5 have 1 B at 1.38 to 1.39 Å and 3 Cd at 2.30 to 2.38 Å. O6 has 1 B at 1.38 Å and 4 Cd (2 at 2.31 to 2.33 and 2 at 2.68 to 2.80 Å). The shortest Cd–B distance is 2.75 Å, Cd–Cd 3.47 Å, Y–Y 3.50 Å and Y–Cd 3.73 Å.", "Formation energy: −2.054 eV per atom, from hcp Y (space group P6_3/mmc), hcp Cd (space group P6_3/mmc), α-rhombohedral B (space group R-3m) and O₂ molecules.", "Magnetism: no moments survive from a start with parallel spins.", "Band gap (PBE+D3): 2.09 eV, indirect, from the zone-boundary point k = (0, 1, 0) to Γ. The least direct gap is 2.20 eV, at Γ. Here k is in the reciprocal axes of the conventional cell."]}, "run_times": {"this_calculation": ["PBE+D3 single point, 2 runs (18 atoms): 23 s (48 k-points, spin-polarised) and 25 s (192 k-points) on 4 vCPUs (Intel Xeon).", "PBE+D3 relaxation (18 atoms, 48 k-points, 5 steps): 18 s on 4 vCPUs (Intel Xeon).", "PBE+D3 single point with band energies (18 atoms, 48 k-points, bands at 96 k-points): 9 s on 16 vCPUs (Intel Xeon).", "PBE+D3 single point with band energies (18 atoms, 48 k-points, bands at 10 k-points): 9 s on 4 vCPUs (Intel Xeon).", "s-dftd3, D3 dispersion energies at several volumes (18 atoms): 1 s on 4 vCPUs (Intel Xeon).", "Together these used 7.5 vCPU-minutes."]}}